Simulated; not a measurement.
{"formula": "BaBiO2F", "space_group": "P2_1/m", "property": "spin–orbit splittings at the band edges", "method": {"name": "r²SCAN with spin–orbit coupling", "program": "dft", "known_error": "In our tests on 11 semiconductors with no atom heavier than tellurium, r²SCAN's split-off energies were typically 5% under the measured ones (in Carrier and Wei, arXiv:cond-mat/0403409), while its gaps are usually too narrow, and its spin splittings have had only one test against measurement (Sakano et al., arXiv:1205.3005)."}, "notes": ["The bands, and so the gap, were made self-consistent with spin–orbit coupling, with no atom moved.", "The crystal has an inversion, which with time reversal keeps every level twofold, so no band's spins are split.", "Coordinates of k are in the reciprocal axes of the conventional cell."], "caution": "The crystal's structure or ground state is in some doubt; see the notes after the results.", "structure": {"cell": {"a": 6.986, "b": 4.308, "c": 8.205, "beta": 118.02}, "sites": [["Ba", "2e", 0.2239, 0.25, 0.4665], ["Bi", "2e", 0.1826, 0.25, 0.9622], ["O", "2e", 0.0254, 0.25, 0.6796], ["O", "2e", 0.9367, 0.25, 0.0522], ["F", "2e", 0.529, 0.25, 0.3683]], "relaxed_in": "r²SCAN", "starting_structure": "a calculated one from the Open Quantum Materials Database"}, "values": {"r²SCAN_gap_without_the_coupling_eV": 3.27, "r²SCAN_gap_with_the_coupling_eV": 3.19, "valence_top_at": "zone-boundary point k = (0, 0, 0.5)", "conduction_bottom_at": "near k = (0.5, 0.37, −0.48)", "valence_spin_splitting_meV": 0, "valence_spin_splitting_coefficient_α_eV_Å": 0, "conduction_spin_splitting_meV": 0, "conduction_spin_splitting_coefficient_α_eV_Å": 0}, "ground_state": {"method": "r²SCAN", "program": "dft", "energy_above_hull_meV_per_atom": 50, "magnetic_order": "none"}, "notes_on_the_results": {"notes": ["Without the coupling, neither edge is a threefold level that lies clear of the other bands, so no split-off energy is given.", "The remaining notes are on the crystal's structure and ground state.", "The crystal's relaxation moved far from the starting structure.", "Without spin–orbit coupling, a wide gap in r²SCAN of an oxide of Bi is typically within about 10% of the measured edge of absorption."]}, "run_times": {"this_property": ["r²SCAN+SOC single point with band energies (10 atoms, 48 k-points, with a search for the band edges over many further k-points): 12 s on 16 vCPUs (AMD EPYC)."]}}